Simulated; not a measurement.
{"material": "amorphous SiO₂/largely crystalline HfO₂ with an oxide layer of 75% Y and 25% Gd", "family": "dipole layers between amorphous silica and largely crystalline hafnia", "design": {"dopant": "Y", "codopant": "Gd", "share": 25}, "added_cations_1e14_per_cm2": {"Gd": 1.81, "Y": 5.44}, "method": "Learned potentials made this structure. NEP89 quenched the two films, and PET-MAD relaxed them, and then, with every mass set to 25 u, melted the middle of the stack at 5000 K, held it at 3200 K for 4.5 ps, cooled it to 1400 K in 9 ps and then to 100 K, and relaxed it. r²SCAN in VASP at 420 eV (PAW, Γ point, dipole correction) then relaxed it for up to 12 steps, towards 0.12 eV/Å. Atoms tagged 0 stayed where the potentials put them, and those tagged 2 moved as one body. A threshold shift is the vacuum step of a blank, which is the same stack with a layer of HfO₂, less this stack's. The learned potential is poor for open 4f shells, so it melted Y in place of Gd, and only the DFT relaxation tells the two apart. There Gd is trivalent, with its 4f electrons held in the core, so their levels are left out of the gap. Our DFT code has no PAW file of Eu, Gd or Yb with 4f in the core, so VASP calculated these cells. The undoped ones are our DFT code's.", "check_against_measurements": "This method missed its check: for six elements, differences between mean shifts were 0.32 V off, where 0.25 was allowed and predicting no change gives 0.44. That supports a large change's direction, and not its size. The other quantities are unchecked. Measured with Gd alone, in other stacks: about −0.35 V from a cap of unknown dose, though +0.11 V without the gate's silicon overlayer (Caraveo-Frescas et al., Applied Physics Letters, 2012). Measured with Y alone, in other stacks: −0.14 V for 0.1 nm of its oxide, and −0.22 V for 0.7 nm (Zheng et al., IEEE Transactions on Electron Devices, 2022).", "limits": "There is no silicon channel, gate metal or fixed charge, and the layer was put at the interface by hand. The potentials have no explicit long-range electrostatics. PET-MAD's energies favour large dipoles more than r²SCAN's do, so it probably exaggerates differences between layers. The slab's free faces can set its gap. The melt's height is fixed by an assumed volume for each oxide, which the added thickness mostly repeats.", "note": "This is one small glass. Its step scatters from glass to glass by 0.6 to 1.2 V, depending on the layer, so only the mean of many is a prediction. A state's shares are of its weight inside VASP's PAW spheres, and another division would give other shares.", "zero_of_the_shifts": "The blank only adds HfO₂ to HfO₂, which should shift nothing, yet its vacuum step lies 0.26 ± 0.05 V from that of the stack with no layer, for an unknown cause. So the zero of these shifts is unsure by about that much, and those from the blank were mostly more negative than the measured ones.", "threshold_shift_of_all_cells_V": {"mean": -0.417, "standard_error": 0.066, "cells": 128, "mean_from_the_stack_with_no_layer": -0.152}, "r2SCAN": {"vacuum_step_hafnia_less_silica_eV": -0.888, "slab_gap_eV": 4.188, "highest_filled_state_shares": {"O": 0.94, "Si": 0.0, "Hf": 0.03, "Y": 0.03, "Gd": 0.0}, "lowest_empty_state_shares": {"O": 0.13, "Si": 0.0, "Hf": 0.87, "Y": 0.0, "Gd": 0.0}, "threshold_shift_V": -0.814, "largest_force_left_eV_per_angstrom": 0.322, "dopants": {"Gd": {"effective_coordination_number": 4.99, "oxygen_bond_angstrom": 2.291, "share_of_its_oxygens_on_Si": 0.58, "share_of_its_oxygens_on_Hf": 0.42}, "Y": {"effective_coordination_number": 5.44, "oxygen_bond_angstrom": 2.273, "share_of_its_oxygens_on_Si": 0.45, "share_of_its_oxygens_on_Hf": 0.55}}, "Si_O_Si_bridges": 41, "oxygens_on_one_Si": 14, "O_O_bonds": 0}, "structure_from_the_learned_potentials": {"cell_angstrom": [10.5, 10.5, 29.0], "elements": "O O O O O Si Si Si Si O Si Si O O O O O O O O Si Si O O Si Si O O O O Si O O Si Si O O Si O O Si Si Si Si O Si O O O O O O Si Si O O O Si O O O O O Si O O O O O Si O O Hf O Hf Hf Hf Hf O O O O O O O O O O O Hf O O O O O O O O O O O O O O Hf Hf Hf O O O O O Hf Hf Hf O O O O O Hf Hf Hf Hf Hf Hf O Hf O Hf Hf O O O O O Hf Hf O O Hf O O O O Y Gd O O O O Y Y Y Y O O O O O Gd Y O O", "tags": "01101001111001001110010101100011110000111111101110000111000000000011100122111121112121122122212112121221121221212121121212212222112211112122211211111111111111111111", "positions_angstrom": [[1.5, 6.109, 8.655], [1.542, 5.246, 12.667], [0.775, 10.22, 11.631], [9.453, 1.032, 5.328], [10.075, 4.373, 11.278], [4.208, 8.184, 6.333], [9.647, 2.476, 6.123], [9.262, 5.768, 11.141], [0.672, 10.292, 10.037], [4.066, 9.509, 10.894], [7.088, 4.247, 9.595], [3.072, 6.487, 8.522], [7.533, 4.379, 8.025], [9.997, 6.835, 10.182], [8.498, 3.562, 5.71], [2.8, 2.696, 7.647], [1.921, 0.951, 9.785], [9.309, 3.074, 16.097], [5.856, 10.365, 15.693], [9.347, 2.106, 7.686], [7.524, 4.675, 6.438], [0.567, 3.927, 12.476], [7.769, 8.031, 7.767], [3.839, 2.6, 11.145], [6.704, 9.218, 7.797], [0.388, 7.312, 8.943], [5.67, 7.592, 11.92], [3.265, 4.152, 5.563], [8.193, 6.123, 6.054], [9.105, 8.671, 5.527], [0.197, 2.959, 15.213], [6.18, 3.108, 12.268], [9.648, 0.394, 9.728], [4.841, 3.781, 11.486], [9.963, 10.041, 5.84], [0.976, 9.902, 5.32], [5.645, 8.907, 6.612], [2.952, 1.328, 8.512], [6.156, 0.721, 10.938], [1.353, 3.484, 16.164], [4.825, 1.051, 15.162], [4.247, 7.815, 11.225], [7.095, 1.992, 11.402], [2.991, 5.915, 13.027], [9.096, 6.455, 12.596], [2.338, 2.895, 6.091], [8.296, 1.704, 12.401], [3.802, 6.89, 9.939], [7.847, 5.395, 10.454], [3.351, 7.867, 7.686], [0.69, 3.065, 5.959], [9.98, 10.101, 7.462], [4.397, 5.188, 6.201], [5.167, 10.36, 9.979], [5.957, 9.175, 9.226], [5.612, 2.49, 15.225], [5.934, 4.643, 5.998], [2.359, 10.478, 5.935], [3.961, 5.355, 7.77], [3.424, 9.337, 5.513], [2.252, 0.192, 7.568], [2.692, 1.472, 5.341], [4.458, 0.77, 8.776], [8.807, 7.499, 6.66], [10.143, 7.243, 7.523], [4.354, 6.725, 5.586], [0.925, 8.809, 9.354], [7.546, 2.737, 10.021], [5.529, 4.382, 10.097], [9.003, 0.622, 8.243], [7.481, 0.161, 7.814], [3.072, 7.374, 12.295], [3.716, 4.924, 23.251], [4.866, 3.173, 23.676], [7.31, 1.312, 19.384], [6.468, 6.373, 16.61], [8.012, 9.748, 15.805], [10.362, 6.815, 18.192], [10.116, 3.182, 23.68], [1.18, 10.245, 20.065], [1.635, 5.452, 17.899], [1.264, 8.46, 18.068], [2.424, 3.18, 23.626], [1.149, 6.695, 20.052], [5.186, 4.924, 21.862], [1.268, 3.166, 19.991], [6.656, 6.617, 20.054], [5.185, 8.426, 21.859], [10.112, 10.182, 23.675], [2.756, 6.764, 16.553], [7.67, 10.18, 23.625], [7.712, 8.43, 21.668], [5.187, 1.427, 21.857], [3.564, 3.267, 18.984], [2.421, 10.177, 23.622], [6.676, 4.54, 17.698], [9.25, 1.55, 18.921], [2.465, 1.432, 21.667], [1.252, 1.15, 17.944], [2.463, 8.431, 21.663], [9.57, 4.973, 18.943], [4.863, 10.176, 23.672], [4.86, 6.674, 23.674], [3.604, 6.802, 19.218], [4.939, 9.945, 17.537], [1.051, 10.182, 22.149], [2.468, 1.469, 19.512], [7.714, 4.928, 21.67], [10.112, 6.679, 23.676], [4.472, 5.715, 16.711], [7.669, 6.683, 23.625], [5.816, 1.382, 18.072], [6.304, 3.176, 22.15], [10.131, 10.226, 18.441], [1.054, 3.183, 22.151], [5.895, 8.243, 17.929], [8.883, 8.822, 14.046], [7.716, 1.432, 21.669], [6.518, 10.085, 20.068], [7.673, 3.18, 23.627], [2.635, 5.087, 19.57], [3.714, 8.425, 23.248], [8.964, 8.429, 23.253], [7.63, 4.982, 19.413], [6.3, 6.676, 22.151], [8.967, 4.929, 23.254], [2.42, 6.681, 23.618], [3.719, 1.426, 23.251], [6.909, 7.981, 15.46], [7.435, 8.366, 19.302], [6.302, 10.178, 22.15], [10.435, 8.431, 21.863], [3.45, 8.686, 16.643], [6.791, 3.194, 20.006], [3.631, 10.208, 19.138], [0.456, 6.895, 16.198], [8.968, 1.431, 23.254], [2.53, 8.46, 19.574], [10.437, 1.435, 21.863], [2.465, 4.926, 21.665], [1.049, 6.68, 22.147], [3.765, 1.042, 16.455], [9.481, 8.436, 19.254], [10.435, 4.93, 21.861], [2.776, 6.331, 14.589], [7.179, 7.172, 13.465], [0.226, 7.47, 14.125], [10.18, 3.83, 13.877], [7.932, 10.048, 17.94], [0.584, 1.449, 14.724], [3.925, 0.752, 13.88], [0.098, 3.242, 18.005], [4.915, 3.292, 17.25], [1.768, 10.394, 15.897], [9.861, 0.262, 13.329], [8.196, 0.904, 14.835], [8.145, 6.79, 17.862], [7.008, 5.389, 14.894], [1.141, 9.335, 14.169], [1.227, 2.519, 12.278], [7.659, 3.057, 14.484], [2.703, 1.013, 12.102], [10.042, 9.9, 16.494], [4.195, 4.929, 12.502]]}, "structure_after_r2SCAN": {"cell_angstrom": [10.5, 10.5, 29.0], "elements": "O O O O O Si Si Si Si O Si Si O O O O O O O O Si Si O O Si Si O O O O Si O O Si Si O O Si O O Si Si Si Si O Si O O O O O O Si Si O O O Si O O O O O Si O O O O O Si O O Hf O Hf Hf Hf Hf O O O O O O O O O O O Hf O O O O O O O O O O O O O O Hf Hf Hf O O O O O Hf Hf Hf O O O O O Hf Hf Hf Hf Hf Hf O Hf O Hf Hf O O O O O Hf Hf O O Hf O O O O Y Gd O O O O Y Y Y Y O O O O O Gd Y O O", "tags": "01101001111001001110010101100011110000111111101110000111000000000011100122111121112121122122212112121221121221212121121212212222112211112122211211111111111111111111", "positions_angstrom": [[1.5, 6.109, 8.655], [1.376, 5.434, 12.397], [0.681, 10.222, 11.61], [9.453, 1.032, 5.328], [10.049, 4.231, 11.092], [4.208, 8.184, 6.333], [9.647, 2.476, 6.123], [9.196, 5.61, 11.025], [0.63, 10.27, 10.015], [4.02, 9.454, 10.854], [7.0, 4.167, 9.549], [3.072, 6.487, 8.522], [7.533, 4.379, 8.025], [9.917, 6.753, 10.142], [8.498, 3.562, 5.71], [2.8, 2.696, 7.647], [1.869, 0.916, 9.751], [9.214, 2.681, 15.726], [5.552, 9.837, 15.59], [9.347, 2.106, 7.686], [7.524, 4.675, 6.438], [0.596, 3.966, 12.306], [7.769, 8.031, 7.767], [3.869, 2.377, 10.978], [6.704, 9.218, 7.797], [0.362, 7.272, 8.954], [5.697, 7.524, 11.788], [3.265, 4.152, 5.563], [8.193, 6.123, 6.054], [9.105, 8.671, 5.527], [0.151, 2.641, 14.897], [6.08, 3.021, 12.196], [9.604, 0.374, 9.728], [4.728, 3.646, 11.383], [9.963, 10.041, 5.84], [0.976, 9.902, 5.32], [5.645, 8.907, 6.612], [2.952, 1.328, 8.512], [6.15, 0.612, 10.924], [1.287, 2.873, 15.991], [4.568, 0.536, 15.04], [4.237, 7.79, 11.213], [7.031, 1.914, 11.354], [2.875, 5.854, 12.934], [8.978, 6.153, 12.519], [2.338, 2.895, 6.091], [8.201, 1.61, 12.389], [3.74, 6.86, 9.958], [7.741, 5.308, 10.417], [3.351, 7.867, 7.686], [0.69, 3.065, 5.959], [9.98, 10.101, 7.462], [4.397, 5.188, 6.201], [5.123, 10.314, 9.964], [5.931, 9.146, 9.204], [5.324, 1.986, 15.099], [5.934, 4.643, 5.998], [2.359, 10.478, 5.935], [3.961, 5.355, 7.77], [3.424, 9.337, 5.513], [2.252, 0.192, 7.568], [2.692, 1.472, 5.341], [4.458, 0.77, 8.776], [8.807, 7.499, 6.66], [10.143, 7.243, 7.523], [4.354, 6.725, 5.586], [0.871, 8.768, 9.382], [7.477, 2.66, 9.971], [5.439, 4.297, 10.028], [9.003, 0.622, 8.243], [7.481, 0.161, 7.814], [3.168, 7.347, 12.374], [3.28, 4.348, 23.002], [4.43, 2.597, 23.427], [6.951, 0.764, 19.18], [6.119, 5.856, 16.43], [7.678, 9.259, 15.636], [9.956, 6.224, 18.03], [9.68, 2.606, 23.431], [0.767, 9.666, 19.827], [1.167, 4.807, 17.719], [0.88, 7.853, 17.861], [1.988, 2.604, 23.378], [0.737, 6.118, 19.839], [4.75, 4.348, 21.613], [0.867, 2.613, 19.767], [6.239, 6.048, 19.824], [4.749, 7.85, 21.611], [9.676, 9.605, 23.426], [2.428, 6.298, 16.542], [7.234, 9.604, 23.376], [7.276, 7.854, 21.419], [4.751, 0.851, 21.608], [3.166, 2.711, 18.803], [1.985, 9.601, 23.374], [6.31, 3.992, 17.467], [8.874, 1.031, 18.651], [2.029, 0.856, 21.418], [0.906, 0.605, 17.742], [2.027, 7.855, 21.414], [9.151, 4.36, 18.717], [4.427, 9.6, 23.423], [4.424, 6.098, 23.426], [3.088, 6.25, 18.815], [4.6, 9.429, 17.424], [0.615, 9.606, 21.9], [2.098, 0.936, 19.305], [7.278, 4.352, 21.421], [9.676, 6.102, 23.427], [4.124, 5.213, 16.526], [7.233, 6.107, 23.377], [5.454, 0.862, 17.904], [5.868, 2.6, 21.901], [9.761, 9.697, 18.214], [0.618, 2.607, 21.903], [5.524, 7.708, 17.753], [8.567, 8.376, 13.941], [7.28, 0.856, 21.42], [6.113, 9.525, 19.822], [7.237, 2.604, 23.378], [2.188, 4.498, 19.351], [3.278, 7.849, 22.999], [8.528, 7.853, 23.004], [7.228, 4.412, 19.197], [5.864, 6.1, 21.902], [8.531, 4.352, 23.005], [1.984, 6.105, 23.37], [3.283, 0.85, 23.002], [6.59, 7.487, 15.326], [7.066, 7.802, 19.103], [5.866, 9.601, 21.901], [9.999, 7.855, 21.614], [3.08, 8.234, 16.561], [6.381, 2.631, 19.777], [3.24, 9.684, 18.99], [0.064, 6.321, 16.094], [8.532, 0.855, 23.006], [2.116, 7.952, 19.346], [10.001, 0.859, 21.615], [2.029, 4.35, 21.416], [0.613, 6.104, 21.898], [3.47, 0.548, 16.302], [9.103, 7.897, 19.021], [9.999, 4.354, 21.612], [2.51, 6.063, 14.51], [6.998, 6.76, 13.34], [0.024, 6.958, 14.044], [10.322, 3.798, 13.747], [7.594, 9.499, 17.756], [0.426, 1.144, 14.27], [3.706, 0.254, 13.739], [-0.22, 2.702, 17.729], [4.509, 2.794, 17.051], [1.47, 10.04, 15.666], [9.55, -0.21, 13.225], [7.86, 0.422, 14.68], [7.76, 6.224, 17.712], [6.738, 4.933, 14.74], [0.783, 8.924, 14.022], [1.541, 2.752, 12.163], [7.371, 2.65, 14.398], [2.548, 0.95, 12.073], [9.726, 9.486, 16.27], [4.009, 4.782, 12.373]]}, "run_times": ["melt and quench of 2 cells with the learned potential PET-MAD, 64 runs (164 atoms): 2,762 to 4,802 s each on 4 vCPUs (AMD EPYC, Intel Xeon).", "r²SCAN relaxation in VASP, 128 runs (164 atoms): 996 to 7,577 s each on 16 vCPUs (AMD EPYC, Intel Xeon).", "HSE06 single point in VASP, 4 runs (164 atoms): 1,537 to 2,194 s each on 16 vCPUs (AMD EPYC, Intel Xeon)."]}